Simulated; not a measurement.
{"formula": "La3Y5Se8", "space_group": "R-3m", "property": "Bader charges", "method": {"name": "r²SCAN+rVV10, with Bader's analysis of the density", "program": "our DFT code", "known_error": "In our tests on over 100 crystals, our DFT code's and VASP's mean charges of an element differed by 0.01 e in the median, and by about 0.3 e at most, in perchlorates, where our DFT code's match a calculation with all the electrons."}, "notes": ["Sites are numbered by element in the order of the structure's list, and are given only where an element's atoms differ by 0.05 e or more.", "A Bader charge is not an oxidation state: in a salt it's usually smaller, and in an alloy it also counts how the atoms share the space.", "Our own script averages the atoms' charges, and gives any maximum of the density on a bond between two like atoms of a non-metal or metalloid to those atoms.", "Electrons between the atoms, as in an electride, count as an atom's unless the density has a maximum there."], "structure": {"cell": {"a": 8.256, "c": 20.535}, "sites": [["La", "9d", 0.5, 0, 0.5], ["Y", "3a", 0, 0, 0], ["Y", "3b", 0, 0, 0.5], ["Y", "9e", 0.5, 0, 0], ["Se", "6c", 0, 0, 0.2565], ["Se", "18h", 0.1625, 0.8375, 0.5876]], "relaxed_in": "r²SCAN+rVV10", "starting_structure": "a calculated one from the Alexandria database"}, "values": {"mean_charges_e": {"La": 1.46, "Y": 1.71, "Se": -1.62}, "charges_of_unlike_sites_e": {"Y1": 1.69, "Y2": 1.68, "Y3": 1.73}, "mean_basin_volumes_Å3": {"La": 23.1, "Y": 16.3, "Se": 31.7}}, "ground_state": {"method": "r²SCAN+rVV10", "program": "our DFT code", "energy_above_hull_meV_per_atom": 9, "magnetic_order": "none"}, "run_times": {"this_property": ["Our DFT code, r²SCAN+rVV10 single point with Bader charges (16 atoms, 6×6×6 k-mesh): 19 s on 16 vCPUs (AMD EPYC)."]}}